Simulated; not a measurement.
{"formula": "KMnPO3F3", "space_group": "P2_1/c", "property": "refractive index and optical absorption", "method": {"name": "r²SCAN+U by independent particles, moved to HSE06's gap, without excitons, local fields, phonons or spin–orbit coupling", "program": "dft", "known_error": "We have no test on magnets, and in our tests on 54 other crystals with direct gaps over 1.2 eV, it missed the refractive index measured below the gap by 3% on average."}, "notes": ["In a magnet one shift for all transitions is crude, and those within an ion's own shell, which colour many such crystals, are missing.", "The onsets share the error of HSE06's gap. In our tests on 44 magnetic insulators of 3d metals, HSE06 missed the measured gap, mostly an edge of absorption, by 0.7 eV on average, and was usually too wide.", "The remaining notes are on the crystal's structure and ground state.", "In our tests on oxides, the gap in r²SCAN with a U missed measured ones by 0.5 eV on average, and was about as often too wide as too narrow.", "r²SCAN+U can choose the wrong magnetic order, or give one to a crystal that really has none."], "caution": "The crystal's structure or ground state is in some doubt; see the notes after the results.", "structure": {"cell": {"a": 5.415, "b": 12.513, "c": 7.751, "beta": 114.62}, "sites": [["K", "4e", 0.1523, 0.2003, 0.69], ["Mn", "2a", 0, 0, 0], ["Mn", "2d", 0.5, 0, 0.5], ["P", "4e", 0.3712, 0.6075, 0.3141], ["O", "4e", 0.1816, 0.6052, 0.4133], ["O", "4e", 0.3013, 0.5248, 0.1568], ["O", "4e", 0.333, 0.1152, 0.0542], ["F", "4e", 0.1661, 0.5562, 0.7443], ["F", "4e", 0.2931, 0.7186, 0.2071], ["F", "4e", 0.3621, 0.1356, 0.455]], "relaxed_in": "r²SCAN+U (U = 1.7 eV on Mn)", "starting_structure": "a measured one from the Crystallography Open Database"}, "values": {"refractive_index_at_long_wavelengths": 1.6, "electronic_permittivity": 2.55, "refractive_index_at_589_nm": 1.62, "refractive_index_at_589_nm_by_polarisation": {"along b": 1.58, "at 39° from a": 1.6, "at 14° from c": 1.68}, "birefringence_at_long_wavelengths": 0.077, "birefringence_at_589_nm": 0.095, "abbe_number": 27, "onset_of_direct_absorption_at_1_per_μm_eV": 3.4, "onset_above_band_gap_eV": 0.07, "onset_of_direct_absorption_at_10_per_μm_eV": 3.9, "direct_absorption_at_589_nm_per_μm": 0, "efficiency_of_an_ideal_solar_cell_0.5_μm_thick_by_direct_absorption_percent": 1.6}, "ground_state": {"method": "r²SCAN+U", "program": "dft", "energy_above_hull_meV_per_atom": 0, "magnetic_order": "ferromagnetic", "kind_of_order_is_decided_in_this_method": false}, "notes_on_the_results": {"notes": ["Every transition is moved up by 1.66 eV, which makes the least direct gap 3.38 eV, as in HSE06. The band gap in HSE06 is 3.33 eV, and without phonons nothing is absorbed between the two.", "The transition across r²SCAN+U's least direct gap, at Γ, is forbidden or nearly so: its Kane energy 2|p|²/m is under 0.01 eV. No transition at that point up to 3.0 eV higher has a mean Kane energy of 1 eV.", "Some polarisation reaches 1 per μm at 3.39 eV, and at 3.91 eV all of them do, a spread of 0.53 eV. The first polarisation lies nearly perpendicular to the ab plane and the last along b, 90° apart.", "Up to 10 eV, the mean ε₂, smoothed, has 5 peaks, of which the lowest in energy and the most prominent are 0.81 at 3.9 eV, 0.74 at 5.5 eV, 1.5 at 7.7 eV and 1.5 at 8.6 eV.", "The remaining notes are on the crystal's structure and ground state.", "The magnetic order is undecided, since the lowest states are too close to rank with confidence."]}, "run_times": {"this_property": ["HSE06 single point with band energies (36 atoms, 18 k-points, bands at 7 k-points, spin-polarised): 3.5 min on 16 vCPUs (AMD EPYC).", "r²SCAN+U single point with independent-particle optics, 2 runs (36 atoms, 96 k-points, spin-polarised): 2.4 min (1 k-point for the optics, 71 empty bands) and 43 min (124 empty bands) on 16 vCPUs (AMD EPYC).", "Together these used 13 vCPU-hours."]}}